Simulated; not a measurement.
{"material": "amorphous SiO₂/largely crystalline HfO₂ with an oxide layer of 75% Mg and 25% Zr", "family": "dipole layers between amorphous silica and largely crystalline hafnia", "design": {"dopant": "Zr", "codopant": "Mg", "share": 75}, "added_cations_1e14_per_cm2": {"Mg": 5.44, "Zr": 1.81}, "method": "Learned potentials made this structure. NEP89 quenched the two films, and PET-MAD relaxed them, and then, with every mass set to 25 u, melted the middle of the stack at 5000 K, held it at 3200 K for 4.5 ps, cooled it to 1400 K in 9 ps and then to 100 K, and relaxed it. r²SCAN at 500 eV (PAW, Γ point, dipole correction) then relaxed it for up to 12 steps, towards 0.12 eV/Å. Atoms tagged 0 stayed where the potentials put them, and those tagged 2 moved as one body. The undoped stacks' and crystalline oxides' values were calculated beforehand in the DFT code, with the same PAW files. A threshold shift is the vacuum step of a blank, which is the same stack with a layer of HfO₂, less this stack's.", "check_against_measurements": "This method missed its check: for six elements, differences between mean shifts were 0.32 V off, where 0.25 was allowed and predicting no change gives 0.44. That supports a large change's direction, and not its size. The other quantities are unchecked. No measured shift was compared for Zr.", "limits": "There is no silicon channel, gate metal or fixed charge, and the layer was put at the interface by hand. The potentials have no explicit long-range electrostatics. PET-MAD's energies favour large dipoles more than r²SCAN's do, so it probably exaggerates differences between layers. The slab's free faces can set its gap. The melt's height is fixed by an assumed volume for each oxide, which the added thickness mostly repeats.", "note": "This is one small glass. Its step scatters from glass to glass by 0.6 to 1.2 V, depending on the layer, so only the mean of many is a prediction. A state's shares are as the DFT code divides it among the atoms, and another division would give other shares.", "zero_of_the_shifts": "The blank only adds HfO₂ to HfO₂, which should shift nothing, yet its vacuum step lies 0.26 ± 0.05 V from that of the stack with no layer, for an unknown cause. So the zero of these shifts is unsure by about that much, and those from the blank were mostly more negative than the measured ones. This layer's mean shift is negative from the blank and positive from the stack with no layer, so the calculation doesn't show which way it moves a threshold.", "threshold_shift_of_all_cells_V": {"mean": -0.155, "standard_error": 0.074, "cells": 128, "mean_from_the_stack_with_no_layer": 0.11}, "r2SCAN": {"vacuum_step_hafnia_less_silica_eV": -0.917, "slab_gap_eV": 4.21, "highest_filled_state_shares": {"Si": 0.02, "O": 0.95, "Hf": 0.02, "Mg": 0.01, "Zr": 0.01}, "lowest_empty_state_shares": {"Si": 0.01, "O": 0.42, "Hf": 0.39, "Mg": 0.01, "Zr": 0.18}, "threshold_shift_V": -0.777, "largest_force_left_eV_per_angstrom": 0.076, "dopants": {"Mg": {"effective_coordination_number": 4.25, "oxygen_bond_angstrom": 2.028, "share_of_its_oxygens_on_Si": 0.52, "share_of_its_oxygens_on_Hf": 0.62}, "Zr": {"effective_coordination_number": 4.7, "oxygen_bond_angstrom": 2.045, "share_of_its_oxygens_on_Si": 0.55, "share_of_its_oxygens_on_Hf": 0.64}}, "Si_O_Si_bridges": 38, "oxygens_on_one_Si": 19, "O_O_bonds": 0}, "structure_from_the_learned_potentials": {"cell_angstrom": [10.5, 10.5, 28.0], "elements": "Si O O O O O Si O O O O O Si Si O Si O O O Si O O O Si O Si Si Si O O Si Si O Si Si Si O O O Si Si O Si O O Si O O O O O Si O Si O O O O Si O Si O Si O O O O O O O O O O O O O O O Hf Hf O O O O O Hf Hf Hf Hf O O O O O O O Hf O Hf Hf O Hf O Hf Hf O O O O O Hf O O O O O O Hf O O O Hf O O Hf Hf O Hf O O Hf O Hf Hf O Hf O O O O O O Hf Hf Mg O Mg O Zr O O O Mg Mg O O Mg O Zr O O Mg", "tags": "110111110011111110000100100001110110001000001000001010101010001011100111111222121221212111212211212222212221112112122112121111122212212211122211111111111111111111", "positions_angstrom": [[10.226, 5.742, 12.612], [10.4, 7.302, 16.207], [5.498, 1.942, 7.578], [5.243, 7.29, 11.507], [7.729, 2.389, 12.314], [3.388, 7.853, 9.695], [2.492, 6.608, 9.258], [9.807, 6.896, 13.608], [8.62, 5.064, 6.479], [3.021, 6.167, 7.785], [2.739, 0.802, 12.216], [1.334, 5.598, 12.705], [4.818, 8.325, 10.332], [7.166, 0.89, 12.695], [3.643, 4.472, 12.561], [8.634, 9.037, 11.604], [6.768, 5.417, 12.745], [2.45, 4.68, 5.576], [6.457, 4.384, 7.807], [3.416, 8.642, 6.04], [3.221, 0.674, 7.218], [8.569, 6.106, 8.806], [1.993, 8.897, 6.835], [6.089, 3.212, 6.756], [0.501, 4.93, 15.724], [8.752, 9.887, 7.101], [2.376, 6.126, 6.27], [6.188, 8.374, 7.59], [5.011, 3.895, 5.753], [3.634, 1.633, 9.635], [2.289, 4.649, 11.771], [4.219, 0.001, 12.289], [9.232, 0.253, 5.801], [9.572, 6.933, 9.753], [1.203, 6.396, 15.899], [0.744, 7.982, 7.362], [3.233, 3.182, 7.571], [9.786, 8.64, 7.273], [0.811, 7.274, 8.939], [7.53, 5.58, 7.594], [8.826, 3.444, 6.38], [0.48, 1.343, 7.418], [0.002, 1.269, 5.859], [3.533, 9.895, 5.009], [2.433, 5.475, 10.325], [3.462, 3.5, 5.972], [7.404, 2.807, 5.908], [4.726, 8.61, 6.973], [8.807, 0.345, 8.42], [3.287, 2.171, 5.065], [9.11, 8.426, 10.114], [3.953, 1.818, 8.12], [1.531, 10.198, 14.377], [2.821, 0.724, 5.612], [1.41, 3.371, 11.389], [9.991, 2.781, 5.452], [7.676, 0.491, 14.153], [9.069, 2.975, 7.922], [6.428, 6.961, 12.596], [6.768, 6.92, 7.172], [9.789, 1.638, 8.479], [0.836, 6.633, 6.432], [1.7, 1.078, 13.525], [7.237, 9.408, 6.927], [4.526, 9.794, 10.876], [10.408, 1.792, 9.95], [8.694, 2.855, 14.999], [3.229, 7.18, 5.358], [1.272, 0.677, 5.098], [9.961, 6.05, 11.004], [7.718, 10.367, 11.518], [5.988, 8.408, 9.199], [2.309, 6.422, 17.106], [8.613, 3.748, 17.575], [5.595, 6.348, 17.862], [10.089, 5.379, 22.942], [2.032, 5.385, 22.981], [7.6, 3.636, 21.173], [2.195, 1.691, 16.478], [0.884, 0.129, 22.562], [7.118, 1.097, 16.814], [10.126, 3.628, 20.984], [2.033, 8.878, 22.981], [9.205, 0.149, 17.828], [4.834, 5.391, 22.923], [7.323, 0.155, 18.715], [3.464, 8.883, 21.446], [9.293, 5.504, 17.073], [3.984, 5.127, 17.556], [3.2, 8.655, 19.299], [4.835, 1.89, 22.924], [8.272, 8.842, 19.399], [10.126, 7.13, 20.985], [4.875, 7.135, 20.964], [4.379, 8.572, 16.363], [7.977, 1.895, 19.482], [8.717, 5.386, 21.469], [7.944, 7.249, 17.294], [8.717, 1.886, 21.469], [0.884, 7.131, 22.563], [7.602, 7.138, 21.173], [6.125, 0.139, 22.556], [4.834, 8.888, 22.92], [0.104, 8.658, 14.245], [0.886, 3.63, 22.563], [2.346, 0.131, 21.163], [4.874, 3.634, 20.968], [2.452, 2.262, 14.408], [0.078, 5.832, 18.501], [3.972, 9.326, 13.37], [6.127, 3.637, 22.556], [7.67, 5.35, 15.464], [5.608, 3.717, 17.844], [7.274, 5.388, 22.986], [3.338, 3.339, 16.717], [2.349, 3.634, 21.166], [10.089, 8.887, 22.94], [8.878, 0.974, 15.793], [5.93, 9.064, 18.528], [2.036, 1.88, 22.981], [3.976, 0.7, 16.2], [6.127, 7.138, 22.553], [5.272, 1.002, 18.446], [9.422, 9.533, 15.488], [6.377, 6.656, 15.964], [6.861, 7.362, 19.129], [2.196, 0.598, 18.154], [3.466, 1.883, 21.449], [7.277, 1.89, 22.991], [7.598, 0.14, 21.174], [7.276, 3.674, 18.949], [7.274, 8.89, 22.987], [3.465, 5.386, 21.449], [4.076, 9.89, 17.982], [2.346, 7.133, 21.162], [8.716, 8.889, 21.467], [0.573, 8.639, 18.578], [7.875, 5.522, 19.397], [0.278, 1.828, 16.092], [4.873, 0.136, 20.968], [10.094, 1.88, 22.937], [10.125, 0.127, 20.982], [1.554, 7.055, 19.065], [5.379, 2.07, 16.613], [3.929, 3.733, 14.269], [0.265, 1.691, 13.164], [9.501, 8.681, 17.381], [5.501, 0.911, 12.649], [3.865, 7.888, 14.675], [7.689, 7.852, 12.169], [9.551, 4.303, 12.956], [5.718, 3.09, 14.827], [0.066, 3.263, 14.577], [9.908, 2.677, 11.708], [5.918, 7.495, 14.104], [1.884, 7.305, 14.698], [0.481, 0.002, 19.024], [9.953, 9.301, 12.474], [7.423, 3.81, 13.843], [3.181, 5.516, 19.321], [4.495, 5.803, 15.558], [1.948, 1.79, 10.472]]}, "structure_after_r2SCAN": {"cell_angstrom": [10.5, 10.5, 28.0], "elements": "Si O O O O O Si O O O O O Si Si O Si O O O Si O O O Si O Si Si Si O O Si Si O Si Si Si O O O Si Si O Si O O Si O O O O O Si O Si O O O O Si O Si O Si O O O O O O O O O O O O O O O Hf Hf O O O O O Hf Hf Hf Hf O O O O O O O Hf O Hf Hf O Hf O Hf Hf O O O O O Hf O O O O O O Hf O O O Hf O O Hf Hf O Hf O O Hf O Hf Hf O Hf O O O O O O Hf Hf Mg O Mg O Zr O O O Mg Mg O O Mg O Zr O O Mg", "tags": "110111110011111110000100100001110110001000001000001010101010001011100111111222121221212111212211212222212221112112122112121111122212212211122211111111111111111111", "positions_angstrom": [[10.283, 5.749, 12.568], [10.494, 7.333, 16.114], [5.498, 1.942, 7.578], [5.26, 7.296, 11.512], [7.803, 2.44, 12.234], [3.386, 7.837, 9.717], [2.5, 6.597, 9.255], [9.843, 6.907, 13.548], [8.62, 5.064, 6.479], [3.021, 6.167, 7.785], [2.791, 0.81, 12.173], [1.394, 5.645, 12.632], [4.828, 8.315, 10.327], [7.233, 0.941, 12.583], [3.693, 4.471, 12.526], [8.696, 9.08, 11.532], [6.869, 5.459, 12.674], [2.45, 4.68, 5.576], [6.457, 4.384, 7.807], [3.416, 8.642, 6.04], [3.221, 0.674, 7.218], [8.575, 6.097, 8.801], [1.993, 8.897, 6.835], [6.089, 3.212, 6.756], [0.59, 4.954, 15.647], [8.752, 9.887, 7.101], [2.376, 6.126, 6.27], [6.188, 8.374, 7.59], [5.011, 3.895, 5.753], [3.636, 1.635, 9.633], [2.337, 4.647, 11.741], [4.289, 0.049, 12.225], [9.232, 0.253, 5.801], [9.586, 6.931, 9.729], [1.296, 6.423, 15.816], [0.744, 7.982, 7.362], [3.233, 3.182, 7.571], [9.786, 8.64, 7.273], [0.825, 7.264, 8.931], [7.53, 5.58, 7.594], [8.826, 3.444, 6.38], [0.48, 1.343, 7.418], [0.002, 1.269, 5.859], [3.533, 9.895, 5.009], [2.471, 5.423, 10.271], [3.462, 3.5, 5.972], [7.404, 2.807, 5.908], [4.726, 8.61, 6.973], [8.807, 0.345, 8.42], [3.287, 2.171, 5.065], [9.156, 8.438, 10.056], [3.953, 1.818, 8.12], [1.616, 10.172, 14.32], [2.821, 0.724, 5.612], [1.444, 3.369, 11.399], [9.991, 2.781, 5.452], [7.73, 0.522, 14.04], [9.069, 2.975, 7.922], [6.498, 6.998, 12.553], [6.768, 6.92, 7.172], [9.789, 1.638, 8.479], [0.836, 6.633, 6.432], [1.762, 1.066, 13.489], [7.237, 9.408, 6.927], [4.547, 9.799, 10.825], [10.426, 1.794, 9.939], [8.767, 2.871, 14.924], [3.229, 7.18, 5.358], [1.272, 0.677, 5.098], [9.986, 6.047, 10.966], [7.816, 10.431, 11.413], [5.994, 8.382, 9.194], [2.39, 6.462, 17.031], [8.714, 3.763, 17.498], [5.674, 6.389, 17.787], [10.179, 5.408, 22.848], [2.122, 5.414, 22.887], [7.69, 3.665, 21.079], [2.27, 1.739, 16.436], [0.974, 0.158, 22.467], [7.191, 1.124, 16.712], [10.216, 3.657, 20.89], [2.123, 8.907, 22.887], [9.278, 0.166, 17.72], [4.923, 5.42, 22.828], [7.413, 0.19, 18.619], [3.554, 8.912, 21.352], [9.381, 5.524, 16.998], [4.072, 5.172, 17.475], [3.285, 8.691, 19.217], [4.925, 1.919, 22.83], [8.362, 8.869, 19.304], [10.216, 7.159, 20.891], [4.965, 7.164, 20.87], [4.418, 8.613, 16.309], [8.077, 1.922, 19.39], [8.807, 5.415, 21.375], [8.029, 7.271, 17.2], [8.806, 1.915, 21.374], [0.974, 7.16, 22.469], [7.692, 7.167, 21.079], [6.215, 0.168, 22.462], [4.924, 8.917, 22.826], [0.168, 8.657, 14.174], [0.975, 3.659, 22.469], [2.436, 0.16, 21.069], [4.964, 3.663, 20.874], [2.509, 2.261, 14.358], [0.161, 5.868, 18.416], [4.106, 9.408, 13.348], [6.216, 3.666, 22.462], [7.736, 5.354, 15.401], [5.709, 3.765, 17.746], [7.364, 5.417, 22.892], [3.422, 3.392, 16.625], [2.438, 3.663, 21.072], [10.179, 8.916, 22.846], [8.944, 0.984, 15.685], [6.021, 9.1, 18.433], [2.126, 1.909, 22.886], [4.04, 0.745, 16.148], [6.216, 7.167, 22.459], [5.369, 1.057, 18.374], [9.47, 9.536, 15.388], [6.468, 6.68, 15.895], [6.944, 7.394, 19.047], [2.281, 0.656, 18.11], [3.555, 1.912, 21.355], [7.366, 1.919, 22.897], [7.688, 0.169, 21.08], [7.37, 3.697, 18.858], [7.364, 8.918, 22.892], [3.554, 5.414, 21.354], [4.167, 9.937, 17.92], [2.435, 7.162, 21.067], [8.806, 8.918, 21.373], [0.665, 8.674, 18.475], [7.955, 5.547, 19.301], [0.359, 1.815, 16.01], [4.963, 0.165, 20.873], [10.184, 1.909, 22.843], [10.214, 0.156, 20.888], [1.641, 7.095, 18.982], [5.459, 2.109, 16.537], [3.979, 3.766, 14.247], [0.317, 1.662, 13.128], [9.581, 8.7, 17.293], [5.575, 0.98, 12.505], [3.949, 7.933, 14.613], [7.718, 7.926, 12.098], [9.633, 4.31, 12.924], [5.788, 3.116, 14.746], [0.146, 3.266, 14.52], [9.937, 2.676, 11.691], [6.016, 7.53, 14.061], [1.974, 7.314, 14.608], [0.548, 0.038, 18.921], [10.027, 9.306, 12.396], [7.49, 3.84, 13.788], [3.26, 5.537, 19.236], [4.568, 5.849, 15.478], [1.953, 1.792, 10.466]]}, "run_times": ["melt and quench of 2 cells with the learned potential PET-MAD, 64 runs (162 atoms): 2,016 to 4,498 s each on 4 vCPUs (AMD EPYC, Intel Xeon).", "r²SCAN relaxation, 128 runs (162 atoms): 100 to 1,011 s each on 16 vCPUs (AMD EPYC, Intel Xeon).", "HSE06 single point, 4 runs (162 atoms): 415 to 846 s each on 16 vCPUs (AMD EPYC, Intel Xeon)."]}